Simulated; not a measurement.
{"formula": "Ni8Rh6Pt", "space_group": "P-1", "property": "plasma frequency and Fermi velocity", "method": {"name": "r²SCAN", "program": "The DFT code and BoltzTraP2 26.3.1", "known_error": "In our tests on 28 metals, its plasma frequencies missed the measured ones by 13% in the median and were mostly too high, most of all in the magnets Fe and FeSn, at 1.7 and 2.6 times the measured."}, "notes": ["BoltzTraP2 interpolated the bands from 14945 irreducible k-points. The sums over the Fermi surface are at 300 K, without spin–orbit coupling. The plasma frequency is Drude's, unscreened. All electrons are taken to have one mean free path λ, which isn't calculated. Correlations that make electrons heavier are left out.", "These are the figures of the magnetic order that is given, and can change much with that order.", "The remaining notes are on the crystal's structure and ground state.", "The magnetic orders were compared without spin–orbit coupling, which is strong on Rh, and can change which is lowest.", "r²SCAN can give a metal moments that are too large, or that the real one lacks, and can choose the wrong order."], "caution": "Some of these results are doubtful; see the notes after them.", "structure": {"cell": {"a": 4.512, "b": 6.866, "c": 6.868, "alpha": 73.58, "beta": 71.15, "gamma": 70.9}, "sites": [["Ni", "2i", 0.0001, 0.6669, 0.6669], ["Ni", "2i", 0.397, 0.0029, 0.2006], ["Ni", "2i", 0.4019, 0.3355, 0.5316], ["Ni", "2i", 0.4023, 0.6686, 0.8611], ["Rh", "2i", 0.2024, 0.6557, 0.2762], ["Rh", "2i", 0.2066, 0.9973, 0.5948], ["Rh", "2i", 0.209, 0.3372, 0.9333], ["Pt", "1a", 0, 0, 0]], "relaxed_in": "r²SCAN", "starting_structure": "a calculated one from the Alexandria database"}, "values": {"plasma_frequency_eV": 3.79, "rms_fermi_velocity_1e5_m_per_s": 2.62, "resistivity_times_mean_free_path_1e-16_ohm_m2": 10.3, "lowest_plasma_frequency_eV": 3.54, "highest_plasma_frequency_eV": 4.02, "resistivity_times_mean_free_path_along_best_axis_1e-16_ohm_m2": 9.38, "resistivity_times_mean_free_path_along_worst_axis_1e-16_ohm_m2": 11.1, "spin_polarisation_of_current_percent": -22}, "ground_state": {"method": "r²SCAN", "program": "dft", "energy_above_hull_meV_per_atom": 29, "magnetic_order": "ferromagnetic"}, "notes_on_the_results": {"notes": ["The plasma frequency is 4.02 eV at 2° from [1−11], 3.80 at 9° from [110] and 3.54 at 22° from [10−1], with a root mean square of 3.79.", "The resistivity times λ is 9.38 × 10⁻¹⁶ Ω m² at 17° from [101], 10.7 at 13° from [1−10] and 11.1 at 23° from [10−1], with a harmonic mean of 10.3.", "The mean plasma frequency is 2.37 eV for the majority spin and 2.96 eV for the minority spin, which add in squares. In these sums the two spins have 0.24 and 0.76 states per eV and atom, with root-mean-square velocities of 3.33 and 2.35 × 10⁵ m/s. With one relaxation time, the current's spin polarisation is 22%, in favour of the minority spin.", "These figures aren't quite converged: between the two densest k-meshes that were used, the lowest, the middle and the highest plasma frequency differ by 0.13, 0.12 and 0.11 eV, and their root mean square by 3%."]}, "run_times": {"this_property": ["r²SCAN single point with band energies, 94 runs (15 atoms, 539 k-points, spin-polarised): from 59 s (bands at 233 k-points) to 5.8 min (bands at 267 k-points) on 16 vCPUs, summing to 4.0 h.", "BoltzTraP2, band interpolation and Boltzmann transport, 3 runs (15 atoms, 27 bands): from 8 s (218 irreducible k-points) to 20 s (1,634 irreducible k-points) on 4 vCPUs (Intel Xeon), summing to 42 s.", "BoltzTraP2, band interpolation and Boltzmann transport, 2 runs (15 atoms, 28 bands): 77 s (4,969 irreducible k-points) and 11 min (14,945 irreducible k-points) on 32 vCPUs.", "Together these used 71 vCPU-hours."]}}